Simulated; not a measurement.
{"formula": "GdTe", "space_group": "Fm-3m", "property": "phonon spectrum", "method": {"name": "harmonic phonons by finite displacements in r²SCAN+rVV10", "program": "The DFT code for the forces and phonopy 4.13 for the interpolation, with our own scripts for the force constants and sums", "known_error": "In our tests on crystals that r²SCAN makes magnetic metals, the highest optical frequency at Γ, without any longitudinal shift, was typically 4% from the measured one and at worst 19% (12 crystals), but it gave a stable ferromagnet (hcp Co) a large imaginary mode in two programs."}, "notes": ["The force constants are from frozen waves at 8 distinct wavevectors, on a superlattice that is at least 12 Å across.", "Its magnetic state has less symmetry than its space group, as has any distortion that comes with it, which can split modes, and where it makes two kinds of one named point, the softer is listed.", "The electrons are smeared by 0.15 eV, which weakens any anomaly that comes from the Fermi surface.", "The sums over the modes are given whether or not the crystal survives to each temperature, and leave out anharmonicity, thermal expansion, the electrons' part and the spins' part.", "The k-points can move a metal's low modes far: in our tests a denser mesh raised one by half in one metal, and made a large imaginary one real in another.", "An instability that the Fermi surface causes between the calculated wavevectors could be missed, as could a weak one to a uniform strain.", "The Debye temperature is that of a Debye spectrum with the same mean frequency, and can lie far from the usual one, which rests on the sound waves.", "The dispersion's lines are in the reciprocal axes of the conventional cell, and run from Γ up to the wave that doubles the primitive cell. A point with * is interpolated, which is least sure for the lowest branches, and can make a real mode imaginary. The moments make some equivalent directions unlike. Each line is only one of those, and its indices don't say which.", "The values leave out spin–orbit coupling.", "The remaining notes are on the crystal's structure and ground state.", "A real form can lie above another if it is made at high pressure or temperature. DFT can also misrank two forms, as r²SCAN puts rutile above anatase, and hcp Co above bcc."], "caution": "The crystal's structure or ground state is in some doubt; see the notes after the results.", "values": {"has_imaginary_modes": false, "highest_frequency_cm-1": 155, "optical_frequencies_at_gamma_cm-1": [154, 155, 155], "frequencies_at_zone_boundary_cm-1": {"X": [26, 40, 43, 152, 152, 153], "L": [67, 93, 94, 124, 125, 136]}, "dispersion_cm-1": {"(ζ, 0, 0)": {"ζ = 0": [0, 0, 0, 154, 155, 155], "ζ = 1/4*": [17, 18, 58, 144, 154, 154], "ζ = 1/2": [30, 31, 87, 129, 153, 153], "ζ = 3/4*": [37, 37, 59, 145, 152, 153], "ζ = 1": [26, 40, 43, 152, 152, 153]}, "(ζ, ζ, 0)": {"ζ = 0": [0, 0, 0, 154, 155, 155], "ζ = 1/4*": [24, 56, 59, 144, 144, 154], "ζ = 1/2": [39, 85, 89, 125, 132, 152], "ζ = 3/4*": [34, 61, 62, 142, 145, 152], "ζ = 1": [26, 40, 43, 152, 152, 153]}, "(ζ, ζ, ζ)": {"ζ = 0": [0, 0, 0, 154, 155, 155], "ζ = 1/8*": [31, 33, 36, 151, 152, 152], "ζ = 1/4*": [60, 62, 63, 142, 143, 144], "ζ = 3/8*": [70, 82, 85, 131, 131, 137], "ζ = 1/2": [67, 93, 94, 124, 125, 136]}}, "density_of_states": {"bin_width_cm-1": 10, "percent_of_modes": [0, 0, 1, 6, 9, 7, 7, 8, 9, 1, 0, 0, 7, 14, 18, 11]}, "mean_frequency_cm-1": 101, "mean_frequency_by_element_cm-1": {"Gd": 84, "Te": 117}, "debye_temperature_of_the_mean_frequency_K": 194, "widest_gap_cm-1": 30, "branch_groups": [{"branches": 3, "range_cm-1": [0, 94], "kinetic_energy_percent": {"Gd": 74, "Te": 26}}, {"branches": 3, "range_cm-1": [124, 155], "kinetic_energy_percent": {"Te": 74, "Gd": 26}}], "zero_point_energy_meV_per_atom": 18.8, "vibrational_free_energy_meV_per_atom": {"50 K": 17, "100 K": 9, "200 K": -21, "298 K": -63, "600 K": -238, "1000 K": -529}, "vibrational_entropy_J_per_K_mol_atoms": {"50 K": 8.9, "100 K": 20.9, "200 K": 36.5, "298 K": 46.1, "600 K": 63.3, "1000 K": 76.0}, "isochoric_heat_capacity_J_per_K_mol_atoms": {"50 K": 13.3, "100 K": 20.6, "200 K": 23.7, "298 K": 24.4, "600 K": 24.8, "1000 K": 24.9}, "isochoric_specific_heat_at_298_K_J_per_g_K": 0.171, "mean_on_site_force_constant_N_per_m": {"Gd": 80, "Te": 116}, "rms_displacement_along_one_axis_at_298_K_Å": {"Gd": 0.114, "Te": 0.101}, "rms_displacement_along_one_axis_at_0_K_Å": {"Gd": 0.04, "Te": 0.038}}, "structure": {"cell": {"a": 6.193}, "sites": [["Gd", "4a", 0, 0, 0], ["Te", "4b", 0.5, 0.5, 0.5]], "relaxed_in": "r²SCAN+rVV10", "starting_structure": "a calculated one from the Materials Project"}, "ground_state": {"method": "r²SCAN+rVV10", "program": "dft", "energy_above_hull_meV_per_atom": 40, "magnetic_order": "antiferromagnetic"}, "notes_on_the_results": {"notes": ["The zone's boundary is listed only where a wave doubles the cell. The softest mode there has 66% of its kinetic energy on Gd and 34% on Te. Gd moves furthest.", "The forces are those of its calculated antiferromagnetic order at 0 K.", "The remaining notes are on the crystal's structure and ground state.", "The crystal lies 40 meV per atom above another structure of this formula, one from the Materials Project in space group P-6m2.", "In its magnetic order, a distortion strains the crystal by up to 0.3%, which is averaged out in the structure that is given.", "r²SCAN+rVV10 can choose the wrong magnetic order in a metal."]}, "run_times": {"this_property": ["r²SCAN+rVV10 single point, 20 runs (spin-polarised): from 14 s (4 atoms, 2,048 k-points) to 16 min (16 atoms, 512 k-points) on 16 vCPUs, summing to 82 min.", "phonopy, phonon spectrum and thermal properties from given force constants (2 atoms): 2 s on 4 vCPUs (AMD EPYC).", "phonopy, phonon density of states from given force constants (2 atoms): 2 s on 4 vCPUs (AMD EPYC).", "phonopy, phonon dispersion from given force constants (2 atoms): 2 s on 4 vCPUs (AMD EPYC).", "Together these used 22 vCPU-hours."]}}